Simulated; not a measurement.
{"formula": "Y4SnGeN2", "space_group": "P-6m2", "property": "vacancy", "of": {"defect": "Y vacancy", "charge": 0}, "method": {"name": "r²SCAN supercell, relaxed in a fixed cell", "program": "dft", "known_error": "In 25 pure metals the vacancy's energy was 0.3 eV from the measured one on average and up to 1.1 eV off; no alloy or metallic compound was checked, and of magnetic compounds only two oxides, whose O vacancies were 0.3 and 0.9 eV too high."}, "notes": ["An element's sites are numbered in the order in which the structure lists them.", "The values leave out spin–orbit coupling."], "structure": {"cell": {"a": 3.543, "c": 14.726}, "sites": [["Y", "2g", 0, 0, 0.3501], ["Y", "2h", "1/3", "2/3", 0.1698], ["Sn", "1a", 0, 0, 0], ["Ge", "1d", "1/3", "2/3", 0.5], ["N", "2i", "2/3", "1/3", 0.2582]], "relaxed_in": "r²SCAN", "starting_structure": "a calculated one from the Open Quantum Materials Database"}, "values": {"formation_energy_with_its_atom_put_in_its_element_eV": null, "element_as": null, "change_of_net_moment_muB": null}, "ground_state": {"method": "r²SCAN", "program": "dft", "energy_above_hull_meV_per_atom": 144, "magnetic_order": "none"}, "notes_on_the_results": {"notes": ["Its energy isn't settled. The crystal itself has a lower form, into which the defect lets it relax. With the atom put back, the supercell of 56 atoms relaxes to 4 meV per atom under the crystal, or 0.22 eV in all. There Ge has moved furthest, by 0.41 Å, and to within 0.1 Å the space group is P-6. In a metal, so small a gain may come from the sampling of k-points. In a supercell of 56 atoms that repeats every 9.4 Å, the calculation gave 2.78 eV for the vacancy on Y1, against hcp Y (space group P6_3/mmc, ferromagnetic in r²SCAN, unlike the real metal; the moments lower that metal by about 40 meV per Y atom). The vacancy is set against the supercell relaxed without it, which lies 0.22 eV under the undistorted crystal. A lone vacancy's energy in this crystal may be very different, so nothing here counts as a value. A learned potential (PET-OMat) finds the crystal itself ready to distort, as DFT does, so DFT started from the undistorted crystal. Other minima weren't looked for, and one may be lower."]}, "run_times": {"this_property": ["The learned potential PET-OMat, relaxations of a supercell with a vacancy (55 atoms, 2 defect positions): 39 s on 16 vCPUs (Intel Xeon).", "r²SCAN relaxation in a fixed cell, 3 runs (18 k-points): from 36 s (55 atoms, 8 steps) to 86 s (55 atoms, 10 steps) on 16 vCPUs, summing to 2.6 min.", "r²SCAN single point, 2 runs (8 atoms): 10 s (126 k-points) and 42 s (1,008 k-points) on 4 vCPUs (Intel Xeon).", "r²SCAN single point, 3 runs (144 k-points): from 72 s (55 atoms) to 2.7 min (56 atoms) on 16 vCPUs, summing to 6.0 min.", "Together these used 2.5 vCPU-hours.", "Its runs, timed or not, include those on the perfect crystal, but not any shared ones behind its element's energy."]}}